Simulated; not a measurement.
{"material": "amorphous Si₃₈B₃₄Al₂₈ oxide", "family": "silicate glasses and oxynitrides", "design": {"base": "Si", "second": "Al", "second_percent": 28, "third": "B", "third_percent": 34, "fourth": null, "fourth_percent": 0, "nitrogen": 0}, "nominal_atomic_percent": {"Al": 10.41, "B": 12.64, "O": 62.83, "Si": 14.13}, "method": "One cell of this glass, which learned potentials quenched from the melt and DFT then relaxed. One cell's values scatter about the glass's. Springs kept the hot anions from pairing. So fast a quench leaves more disorder than a real glass has, and the composition may really crystallise or unmix. VASP then calculated the cells in r²SCAN+rVV10 at one k-point, without spin. A learned potential proposes how the ions follow a strain or a field, and directions in which it slides are pinned. That can leave one cell's modulus a fifth too high. The moduli are Voigt's averages, an upper bound. Neighbours are counted within 1.32 times the cation's usual distance to its three nearest anions, and their means are over the cations. The mean bond length averages each kind of bond's median. The formation energy is from the elements' crystals and molecules, with no correction. The electrons' responses are plain r²SCAN's. The spectrum is of independent electrons on a finer mesh, with the empty bands raised by HSE06's shift. Tauc's line is fitted where α is 30,000 to 200,000 per cm, and no gap is given where it ends well below the cells' lowest transitions. The index is at 633 nm, from ε∞ in a finite field, with that spectrum's dispersion.", "check_against_measurements": {"summary": "Against measurements on dense films and bulk glasses of oxides and oxynitrides, this method's mean error, and its root-mean-square error in a change, were: density 1% low and 5% (45 cases); Young's modulus 18% low and 21% (29 cases); index 1% high and 3% (34 cases); dielectric constant κ 3% low and 37% (76 cases); Tauc gap 13% low and 23% (31 cases, and 1 with no value). Over amorphous materials of all sorts, they were 1% high and 2% for 50 bond lengths, and 1% high and 13% for 53 coordination numbers. No formation energy or thermal conductivity was compared.", "properties": {"density": {"bar": "met", "least_change_taken_as_resolved": "12%"}, "Young's modulus": {"bar": "missed, with an error in a change of 21% (23% among films), against a bar of 11% and 64% for predicting no change", "least_change_taken_as_resolved": "26%"}, "refractive index": {"bar": "missed, with an error in a change of 4.1% among films, against a bar of 3.5% and 19% for predicting no change", "least_change_taken_as_resolved": "7%"}, "dielectric constant κ": {"bar": "missed, with an error in a change of 37% (45% among films), against a bar of 15% and 90% for predicting no change", "least_change_taken_as_resolved": "57%"}, "Tauc gap": {"bar": "missed, with an error in a change of 23%, against a bar of 9% and 39% for predicting no change", "least_change_taken_as_resolved": "26%"}, "mean bond length": {"bar": "missed, with an error in a change of 2.7% among films, against a bar of 2% and 22% for predicting no change", "least_change_taken_as_resolved": "4%"}, "mean coordination number": {"bar": "missed, with an error in a change of 13% (15% among films), against a bar of 10% and 69% for predicting no change", "least_change_taken_as_resolved": "17%"}}}, "atoms_in_the_cell": {"Al": 11, "B": 13, "O": 64, "Si": 14}, "density_g_per_cm3": 2.319, "youngs_modulus_gpa": 56.779, "mean_coordination": 3.711, "mean_bond_length_angstrom": 1.607, "formation_energy_ev_per_atom": -2.844, "static_dielectric_constant": 4.797, "refractive_index": 1.516, "tauc_gap_ev": 6.936, "bulk_modulus_gpa": 39.864, "shear_modulus_gpa": 22.485, "electronic_dielectric_constant": 2.272, "hse06_gap_between_levels_at_gamma_ev": 6.332, "failures": [], "structure_from_the_learned_potential": {"cubic_cell_side_angstrom": 10.972, "positions_angstrom": {"Al": [[5.617, 7.186, 7.444], [7.844, 6.109, 6.279], [9.982, 8.671, 9.959], [7.784, 5.433, 3.173], [6.102, 5.644, 10.269], [1.724, 7.115, 8.686], [10.677, 6.491, 3.277], [8.77, 6.888, 0.752], [4.604, 8.437, 9.654], [10.122, 2.835, 1.075], [3.65, 2.416, 1.874]], "B": [[10.83, 8.475, 7.227], [10.289, 5.102, 5.829], [9.287, 3.156, 3.825], [3.364, 0.039, 3.136], [5.952, 4.083, 6.545], [10.3, 2.8, 6.008], [0.376, 10.453, 6.118], [9.42, 0.895, 6.774], [8.024, 9.123, 1.562], [3.261, 7.026, 6.081], [0.857, 8.938, 2.148], [6.481, 10.377, 4.98], [8.503, 8.237, 7.711]], "O": [[5.279, 6.838, 9.166], [0.476, 10.225, 1.945], [4.623, 2.925, 3.225], [2.515, 6.753, 4.918], [9.575, 4.359, 9.355], [10.546, 6.056, 4.903], [6.37, 5.369, 6.896], [2.622, 7.075, 7.266], [2.676, 4.12, 4.54], [8.919, 8.704, 0.622], [7.638, 6.705, 4.577], [0.065, 3.95, 5.939], [0.255, 8.144, 8.513], [6.304, 10.927, 3.717], [6.497, 2.956, 7.062], [9.212, 5.213, 6.643], [10.183, 2.003, 7.111], [2.741, 1.107, 2.719], [1.0, 5.599, 9.115], [1.301, 0.394, 5.729], [0.036, 1.474, 0.536], [0.728, 9.159, 6.42], [7.241, 6.605, 0.153], [0.141, 4.45, 0.48], [4.955, 5.0, 0.469], [9.222, 6.081, 2.284], [2.11, 6.075, 0.513], [8.205, 3.988, 3.949], [4.601, 7.214, 6.025], [10.095, 3.104, 2.758], [4.25, 10.366, 2.093], [9.575, 2.368, 4.928], [5.175, 9.039, 8.043], [0.157, 8.085, 2.889], [5.001, 4.035, 5.594], [3.705, 5.788, 2.756], [2.046, 8.521, 1.522], [8.584, 8.781, 8.913], [4.42, 1.524, 0.571], [2.413, 3.525, 1.412], [7.3, 9.286, 5.168], [8.573, 3.235, 0.434], [10.034, 10.756, 6.287], [6.889, 9.877, 1.346], [8.072, 0.803, 6.94], [6.933, 4.381, 9.498], [2.833, 7.917, 9.931], [2.271, 0.031, 0.143], [5.733, 8.453, 3.298], [4.616, 9.935, 10.513], [1.189, 5.469, 2.831], [10.107, 6.768, 10.541], [3.385, 10.455, 4.371], [8.232, 8.552, 2.806], [10.954, 10.019, 10.366], [5.714, 10.802, 5.975], [5.821, 0.713, 8.321], [6.278, 5.92, 2.568], [4.408, 7.444, 0.955], [3.484, 10.789, 7.1], [7.382, 7.547, 7.241], [7.995, 2.109, 9.119], [9.563, 8.148, 6.829], [3.506, 1.871, 5.498]], "Si": [[10.693, 5.296, 9.988], [3.846, 0.057, 0.392], [1.55, 4.805, 1.304], [0.661, 0.01, 0.483], [5.792, 9.906, 2.563], [2.918, 0.396, 5.684], [2.581, 5.558, 3.869], [5.062, 10.56, 7.434], [7.072, 1.686, 7.879], [3.997, 3.169, 4.674], [4.936, 5.985, 1.721], [7.192, 8.174, 4.002], [2.817, 7.508, 0.577], [8.221, 3.531, 9.868]]}}, "structure_relaxed_by_dft": {"cubic_cell_side_angstrom": 10.992, "positions_angstrom": {"Al": [[5.641, 7.2, 7.456], [7.847, 6.124, 6.273], [9.985, 8.678, 9.974], [7.803, 5.431, 3.176], [6.121, 5.679, 10.299], [1.724, 7.114, 8.693], [10.702, 6.488, 3.291], [8.8, 6.904, 0.778], [4.585, 8.459, 9.633], [10.137, 2.853, 1.077], [3.66, 2.415, 1.876]], "B": [[10.855, 8.498, 7.23], [10.341, 5.152, 5.893], [9.37, 3.2, 3.852], [3.351, 0.028, 3.138], [5.949, 4.094, 6.553], [10.384, 2.855, 6.09], [0.386, 10.492, 6.143], [9.454, 0.931, 6.811], [8.002, 9.119, 1.522], [3.275, 7.035, 6.09], [0.851, 8.943, 2.126], [6.472, 10.377, 4.964], [8.52, 8.26, 7.703]], "O": [[5.313, 6.872, 9.189], [0.473, 10.239, 1.943], [4.631, 2.94, 3.221], [2.531, 6.752, 4.923], [9.585, 4.379, 9.383], [10.597, 6.066, 4.922], [6.378, 5.383, 6.897], [2.628, 7.072, 7.277], [2.666, 4.104, 4.548], [8.921, 8.718, 0.594], [7.648, 6.706, 4.573], [0.117, 4.019, 6.08], [0.252, 8.138, 8.518], [6.247, 10.917, 3.702], [6.489, 2.971, 7.081], [9.237, 5.278, 6.677], [10.223, 2.031, 7.17], [2.753, 1.113, 2.726], [1.0, 5.604, 9.14], [1.312, 0.408, 5.738], [10.985, 1.467, 0.532], [0.743, 9.193, 6.441], [7.265, 6.606, 0.193], [0.141, 4.453, 0.483], [4.962, 5.021, 0.461], [9.25, 6.075, 2.297], [2.101, 6.082, 0.533], [8.261, 4.007, 3.971], [4.617, 7.237, 6.042], [10.151, 3.136, 2.759], [4.219, 10.357, 2.078], [9.704, 2.452, 4.968], [5.182, 9.057, 8.041], [0.159, 8.066, 2.853], [5.0, 4.044, 5.597], [3.707, 5.766, 2.769], [2.042, 8.541, 1.489], [8.602, 8.795, 8.912], [4.425, 1.505, 0.586], [2.424, 3.524, 1.405], [7.311, 9.294, 5.13], [8.583, 3.26, 0.447], [10.067, 10.803, 6.338], [6.858, 9.864, 1.327], [8.098, 0.863, 6.938], [6.949, 4.418, 9.519], [2.843, 7.893, 9.941], [2.252, 0.053, 0.145], [5.717, 8.438, 3.292], [4.577, 9.934, 10.523], [1.19, 5.458, 2.844], [10.133, 6.781, 10.58], [3.371, 10.456, 4.371], [8.209, 8.51, 2.758], [10.976, 10.01, 10.387], [5.741, 10.809, 5.982], [5.843, 0.71, 8.326], [6.281, 5.891, 2.589], [4.408, 7.445, 0.993], [3.5, 10.807, 7.1], [7.397, 7.566, 7.234], [7.99, 2.132, 9.146], [9.586, 8.187, 6.82], [3.54, 1.857, 5.489]], "Si": [[10.712, 5.306, 10.018], [3.828, 0.047, 0.39], [1.552, 4.801, 1.315], [0.641, 0.007, 0.479], [5.758, 9.89, 2.541], [2.927, 0.393, 5.684], [2.579, 5.548, 3.882], [5.08, 10.582, 7.434], [7.081, 1.706, 7.892], [4.003, 3.171, 4.674], [4.939, 5.982, 1.738], [7.189, 8.164, 3.981], [2.827, 7.509, 0.578], [8.228, 3.554, 9.895]]}}, "run_times": ["melt and quench on the learned potential PET-MAD-S 1.6, 6 runs (97 to 102 atoms): 2,773 to 7,782 s each on 4 vCPUs (AMD EPYC, Intel Xeon).", "r²SCAN+rVV10 relaxation in VASP, 6 runs (97 to 102 atoms): 189 to 561 s each on 16 vCPUs (AMD EPYC, Intel Xeon).", "r²SCAN response to a field in VASP, 4 runs (97 to 102 atoms): 682 to 1,492 s each on 16 vCPUs (AMD EPYC, Intel Xeon).", "r²SCAN response to a field in VASP (again, by damped steps, as the Born charges had missed their sum rule), 3 runs (97 to 102 atoms): 1,455 to 2,037 s each on 16 vCPUs (AMD EPYC, Intel Xeon).", "r²SCAN+rVV10 force constants in VASP, 4 runs (97 to 102 atoms): 389 to 503 s each on 16 vCPUs (AMD EPYC, Intel Xeon).", "r²SCAN+rVV10 elastic constants in VASP, 6 runs (97 to 102 atoms): 783 to 1,058 s each on 16 vCPUs (AMD EPYC, Intel Xeon).", "HSE06 levels in VASP, 4 runs (97 to 102 atoms): 100 to 159 s each on 16 vCPUs (AMD EPYC, Intel Xeon).", "r²SCAN optical spectrum in VASP, 4 runs (97 to 102 atoms): 415 to 799 s each on 16 vCPUs (AMD EPYC, Intel Xeon)."]}